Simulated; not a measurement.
{"formula": "Rb2Na2PuSe4", "space_group": "C2/m", "property": "refractive index and optical absorption", "method": {"name": "r²SCAN+rVV10 by independent particles, moved to HSE06's gap, without excitons, local fields, phonons or spin–orbit coupling", "program": "dft", "known_error": "We have no test on magnets, and in our tests on 54 other crystals with direct gaps over 1.2 eV, it missed the refractive index measured below the gap by 3% on average."}, "notes": ["In a magnet one shift for all transitions is crude, and those within an ion's own shell, which colour many such crystals, are missing. With Pu, spin–orbit coupling could lower the edge by anything from almost nothing to about 1.2 eV, and no value from this spectrum is corrected for that. If p, d or f levels of Pu form a band edge, spin–orbit coupling mixes them, which can brighten a weak or forbidden transition, though not one that parity forbids. r²SCAN+rVV10 misplaces the f levels of Pu, so the transitions from or to them are unreliable.", "Spin–orbit coupling, which is left out, splits a partly filled f shell, and may change the gap and this spectrum markedly.", "The onsets share the error of HSE06's gap. We have no test on such magnets, and in our tests on four magnetic dioxides of actinides HSE06 missed the measured gap by 0.3 eV on average.", "The remaining notes are on the crystal's structure and ground state.", "A partly filled 5f shell has several states in r²SCAN, and a calculation can end in one that is up to 0.1 eV per atom above the lowest, with another gap and another ranking of the magnetic orders.", "r²SCAN puts the filled 5f levels of plutonium too high and the empty ones too low, so the real gap may be much wider than r²SCAN's.", "With spin–orbit coupling a gap in r²SCAN+rVV10 is usually too narrow, so it needn't be nearer the real one than the gap without.", "r²SCAN+rVV10 can choose the wrong magnetic order, or give one to a crystal that really has none."], "caution": "The crystal's structure or ground state is in some doubt; see the notes after the results.", "structure": {"cell": {"a": 16.263, "b": 4.414, "c": 8.059, "beta": 111.28}, "sites": [["Rb", "4i", 0.1359, 0, 0.5585], ["Na", "4i", 0.3203, 0, 0.0253], ["Pu", "2a", 0, 0, 0], ["Se", "4i", 0.1872, 0, 0.1829], ["Se", "4i", 0.4956, 0, 0.2324]], "relaxed_in": "r²SCAN+rVV10", "starting_structure": "a calculated one from the Alexandria database"}, "values": {"refractive_index_at_long_wavelengths": 2.31, "electronic_permittivity": 5.35, "refractive_index_at_589_nm": 2.36, "refractive_index_at_589_nm_by_polarisation": {"nearly perpendicular to the bc plane": 2.08, "at 17° from b": 2.57, "at 17° from c": 2.45}, "birefringence_at_long_wavelengths": 0.231, "birefringence_at_589_nm": 0.486, "abbe_number": null, "onset_of_direct_absorption_at_1_per_μm_eV": 1.45, "onset_above_band_gap_eV": 0.01, "onset_of_direct_absorption_at_10_per_μm_eV": 1.74, "direct_absorption_at_589_nm_per_μm": 14, "efficiency_of_an_ideal_solar_cell_0.5_μm_thick_by_direct_absorption_percent": 32.2}, "ground_state": {"method": "r²SCAN+rVV10", "program": "dft", "energy_above_hull_meV_per_atom": 53, "magnetic_order": "antiferromagnetic"}, "notes_on_the_results": {"notes": ["Every transition is moved up by 0.61 eV, which makes the least direct gap 1.44 eV, as in HSE06. That is also its band gap.", "The transition across r²SCAN+rVV10's least direct gap is forbidden or nearly so: its Kane energy 2|p|²/m is under 0.01 eV. The first transition at that point whose mean Kane energy is 1 eV or more lies 3.00 eV higher.", "The polarisations' onsets lie close together: their spread, from where one reaches 1 per μm to where all do, is 0.05 eV.", "Up to 8 eV, the mean ε₂, smoothed by 0.1 eV, has 6 peaks, of which the lowest in energy and the most prominent are 3.0 at 1.8 eV, 2.2 at 3.0 eV, 4.1 at 4.0 eV and 5.6 at 6.7 eV.", "Light of 589 nm lies above the direct gap, so the index there is the real part of a complex one, which we haven't tested and which can change fast with the wavelength. The mean index doesn't rise from 656 nm to 486, where it is 2.35 and 2.12, so it has no Abbe number.", "Sunlight (AM1.5G) offers 31.3 mA/cm² above the band gap of 1.44 eV, of which a film 500 nm thick on a mirror, with no reflection at its front, absorbs 30.7. With only the radiative loss of a perfect absorber with that gap, a film's efficiency would be 32.2%.", "The remaining notes are on the crystal's structure and ground state.", "The ground state's moments on plutonium are the spins alone, without the orbital moments that spin–orbit coupling brings. The real moments on plutonium, and their order, may be quite different, or they may vanish."]}, "run_times": {"this_property": ["HSE06 single point with band energies, 2 runs (18 atoms, 3×3×3 k-mesh, bands at 7 k-points, spin-polarised): 12 to 68 min each on 32 vCPUs.", "PBEsol+U single point, 2 runs (18 atoms, 8 k-points, spin-polarised): 10 s to 1.8 min each on 4 vCPUs (AMD EPYC).", "PBEsol+U search for the lowest filling of the orbitals (18 atoms, 8 k-points, spin-polarised, light settings): 87 s on 4 vCPUs (AMD EPYC).", "r²SCAN+rVV10 single point with independent-particle optics, 2 runs (18 atoms, 80 k-points, spin-polarised): 1.9 min (1 k-point for the optics, 53 empty bands) and 63 min (119 empty bands, k·p interpolation between the k-points) on 16 vCPUs.", "Together these used 60 vCPU-hours."]}}